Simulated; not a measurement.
{"formula": "Ba2MgZn3Al4", "space_group": "P-4m2", "property": "orbital make-up of the electronic states", "method": {"name": "r²SCAN, with Löwdin's projections of the states", "program": "our DFT code", "known_error": "In our tests on 61 crystals, our DFT code and VASP agreed within 0.05 eV on a centre and 1 point on a share nine times in ten, but another choice of orbitals often changes a share by 10 to 60% of itself, and typically moves a centre by 0.1 eV, or by 0.3 for an early metal's d and 0.7 for a metal's p."}, "notes": ["Our DFT code projects the states on free atoms' orbitals, made orthogonal by Löwdin's method, and our own script averages over energy, so counts and shares are approximate.", "A shell's centre is the mean energy of the middle 80% of its filled states, over all its element's atoms, and its marks are the means around their 10% and 90% points. Its count includes its share of the bonds, so a formally empty shell has one too.", "In our tests against measurement (in arXiv:1505.05245 and arXiv:2007.11150), r²SCAN put the d states of Zn and Cd 1.6 to 3.2 eV too high.", "Energies are from the Fermi level, and states are counted down to −17 eV. A shell may have gaps between its marks, so its centre is a mean and needn't be a level. Weight in a distant band can pull a mark far out, and the centre too.", "Densities of states are of both spins, and are converged to about 5%, except beside narrow peaks and in dips. Those at the Fermi level are averaged over about 0.1 eV, so beside a steep edge they take in its tail.", "The rest of the states lies in shells that aren't named, such as most elements' outer s, or in no orbital, as between the atoms. Most metals' empty p shells aren't projected on, so their neighbours' counts and shares take in part of that weight.", "The empty d shell of Ba is projected on for the shares, and not for the counts.", "The d shell of Ba is wide enough to take in part of the neighbours' states, so its weight at the Fermi level can be too high.", "These states are calculated without spin–orbit coupling, which would split Ba 5p."], "structure": {"cell": {"a": 4.543, "c": 11.395}, "sites": [["Ba", "2g", 0, 0.5, 0.2566], ["Mg", "1a", 0, 0, 0], ["Zn", "1b", 0.5, 0.5, 0], ["Zn", "2g", 0, 0.5, 0.6254], ["Al", "1c", 0.5, 0.5, 0.5], ["Al", "1d", 0, 0, 0.5], ["Al", "2g", 0, 0.5, 0.8618]], "relaxed_in": "r²SCAN", "starting_structure": "a calculated one from the Alexandria database"}, "values": {"filled_shells": {"Ba 5p": {"electrons_per_atom": 6.0, "centre_eV": -13.25, "lower_mark_eV": -13.4, "upper_mark_eV": -12.4}, "Zn 3d": {"electrons_per_atom": 10.0, "centre_eV": -7.21, "lower_mark_eV": -7.4, "upper_mark_eV": -7.0}, "Al 3p": {"electrons_per_atom": 3.0, "centre_eV": -1.94, "lower_mark_eV": -6.3, "upper_mark_eV": -0.3}}, "states_at_the_fermi_level_per_eV_per_atom": 0.44, "mean_states_per_eV_per_atom_in_ranges_from_the_fermi_level": {"−1.5 to 0 eV": 0.56, "−0.3 to 0 eV": 0.53, "0 to 0.3 eV": 0.41, "0 to 1.5 eV": 0.3}, "shares_at_the_fermi_level_percent": {"Al 3p": 53, "Ba 5d": 29, "Zn 3d": 1, "the rest": 16}, "states_at_the_fermi_level_per_eV_per_atom_of_its_element": {"Ba 5d": 0.65, "Zn 3d": 0.013, "Al 3p": 0.59}}, "ground_state": {"method": "r²SCAN", "program": "our DFT code", "energy_above_hull_meV_per_atom": 51, "magnetic_order": "none"}, "notes_on_the_results": {"notes": ["Within 1.5 eV of the Fermi level the density of states, per eV and atom and averaged over about 0.1 eV, is highest (0.80) at −0.60 eV. It stays above half of that from −1.38 to +0.18 eV. Within 1.5 eV of the Fermi level it is lowest (0.16) at +1.25 eV."]}, "run_times": {"this_property": ["Our DFT code, r²SCAN single point with density of states, 2 runs (10 atoms, 192 k-points, 1,350-point k-mesh for the density of states): 24 to 26 s each on 16 vCPUs (AMD EPYC).", "Of these, the runs added for the analysis of the shells (methods run: r²SCAN) used 6.9 vCPU-minutes.", "Of these, the runs added for the analysis of the Fermi level (methods run: r²SCAN) used 6.4 vCPU-minutes.", "A calculation may also rest on runs that weren't added for it."]}}